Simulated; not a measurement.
{"formula": "Ba6PdAg3", "space_group": "P2_1/c", "property": "electric field gradients and quadrupole couplings", "method": {"name": "r²SCAN", "program": "our DFT code", "known_error": "In our tests on 74 crystals, none a known magnet or with a U, 83 quadrupole couplings lay typically 10% from the measured ones, but small ones can be far off, and in four salts with nearly degenerate d orbitals Fe's Mössbauer splittings were mostly 1.6 to 3 times too large."}, "notes": ["The gradients are for atoms at rest. Vzz is the tensor's principal value of largest size. A coupling is the size of eQVzz/h, for the isotope's tabulated quadrupole moment Q (Stone, IAEA, INDC(NDS)-0833, 2021). A site's number counts its element's sites in the structure's order.", "The gradient at Pd is what is left of large parts that cancel. In our repeats of gradients over 0.3 × 10²¹ V/m² that passed our other checks, our DFT code's and VASP's sizes differed by over a quarter at 3 of 36 sites of Pd and 12 of 55 of Pt.", "The gradients are those of the magnetic state, whose order, uneven filling of the orbitals or slight distortion can give a site a gradient or an asymmetry that the structure's symmetry forbids. Where it makes a site's atoms differ, the largest is given. An NQR line leaves out the hyperfine field of that order, which would split it."], "caution": "Some of these results are doubtful; see the notes after them.", "structure": {"cell": {"a": 8.091, "b": 8.867, "c": 14.246, "beta": 122.81}, "sites": [["Ba", "4e", 0.093, 0.0461, 0.2434], ["Ba", "4e", 0.2392, 0.6878, 0.0742], ["Ba", "4e", 0.3845, 0.1726, 0.0674], ["Pd", "2a", 0, 0, 0], ["Ag", "2d", 0.5, 0, 0.5], ["Ag", "4e", 0.3085, 0.1119, 0.7583]], "relaxed_in": "r²SCAN", "starting_structure": "a calculated one from the Alexandria database"}, "values": {"sites": {"Ba1": {"Vzz_1e21_V_per_m2": 3.62, "asymmetry": 0.63, "Vzz_axis": "at 72° to its shortest bond (to Pd)", "isotope": "137Ba", "quadrupole_coupling_size_MHz": 20.7, "highest_NQR_line_MHz": 11.0}, "Ba2": {"Vzz_1e21_V_per_m2": -5.22, "asymmetry": 0.74, "Vzz_axis": "towards a neighbouring Pd", "isotope": "137Ba", "quadrupole_coupling_size_MHz": 29.8, "highest_NQR_line_MHz": 16.2}, "Ba3": {"Vzz_1e21_V_per_m2": -4.84, "asymmetry": 0.63, "Vzz_axis": "at 26° to its shortest bond (to Pd)", "isotope": "137Ba", "quadrupole_coupling_size_MHz": 27.6, "highest_NQR_line_MHz": 14.7}, "Pd": {"Vzz_1e21_V_per_m2": -1.9, "asymmetry": 0.63, "isotope": "105Pd", "quadrupole_coupling_size_MHz": 30.4, "highest_NQR_line_MHz": 8.55}, "Ag1": {"Vzz_1e21_V_per_m2": 2.51, "asymmetry": 0.08}, "Ag2": {"Vzz_1e21_V_per_m2": -3.54, "asymmetry": 0.91}}}, "ground_state": {"method": "r²SCAN", "program": "our DFT code", "energy_above_hull_meV_per_atom": 46, "magnetic_order": "ferromagnetic", "kind_of_order_is_decided_in_this_method": false}, "notes_on_the_results": {"notes": ["At Pd, Ag1 and Ag2, a coarser mesh of k-points may change the gradient by up to a quarter, or by 0.04 × 10²¹ V/m² where it is small.", "Where the asymmetry is near 1, Vzz's sign and axis say little.", "The remaining notes are on the crystal's structure and ground state.", "The magnetic order is undecided, since a rougher run with opposed spins, which are slight within the atomic spheres, ended near or below parallel spins and wasn't followed up. DFT often gives a metal weak moments that the real one lacks, so this one's may not be real."]}, "run_times": {"this_property": ["Our DFT code, r²SCAN single point with electric field gradients, 2 runs (20 atoms, spin-polarised): 4.4 min (120 k-points) and 7.0 min (240 k-points) on 16 vCPUs (Intel Xeon)."]}}